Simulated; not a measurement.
{"formula": "VCuGe2", "space_group": "P4/nmm", "property": "orbital make-up of the electronic states", "method": {"name": "r²SCAN, with Löwdin's projections of the states", "program": "our DFT code", "known_error": "In our tests on 61 crystals, our DFT code and VASP agreed within 0.05 eV on a centre and 1 point on a share nine times in ten, but another choice of orbitals often changes a share by 10 to 60% of itself, and typically moves a centre by 0.1 eV, or by 0.3 for an early metal's d and 0.7 for a metal's p."}, "notes": ["Our DFT code projects the states on free atoms' orbitals, made orthogonal by Löwdin's method, and our own script averages over energy, so counts and shares are approximate.", "A shell's centre is the mean energy of the middle 80% of its filled states, over all its element's atoms, and its marks are the means around their 10% and 90% points. Its count includes its share of the bonds, so a formally empty shell has one too.", "Energies are from the Fermi level, and states are counted down to −12 eV, or −17 for V 3d, Ge 4s and Ge 4p. A shell may have gaps between its marks, so its centre is a mean and needn't be a level. Weight in a distant band can pull a mark far out, and the centre too.", "Densities of states are of both spins, and are converged to about 5%, except beside narrow peaks and in dips. Those at the Fermi level are averaged over about 0.1 eV, so beside a steep edge they take in its tail.", "The rest of the states lies in shells that aren't named, such as most elements' outer s, or in no orbital, as between the atoms. Most metals' empty p shells aren't projected on, so their neighbours' counts and shares take in part of that weight."], "values": {"filled_shells": {"V 3d": {"electrons_per_atom": 4.1, "centre_eV": -1.85, "lower_mark_eV": -5.2, "upper_mark_eV": -0.4}, "Cu 3d": {"electrons_per_atom": 9.7, "centre_eV": -3.74, "lower_mark_eV": -5.0, "upper_mark_eV": -2.4}, "Ge 4s": {"electrons_per_atom": 1.4, "centre_eV": -9.33, "lower_mark_eV": -12.4, "upper_mark_eV": -3.9}, "Ge 4p": {"electrons_per_atom": 2.9, "centre_eV": -4.25, "lower_mark_eV": -9.1, "upper_mark_eV": -1.4}}, "states_at_the_fermi_level_per_eV_per_atom": 0.3, "mean_states_per_eV_per_atom_in_ranges_from_the_fermi_level": {"−1.5 to 0 eV": 0.52, "−0.3 to 0 eV": 0.38, "0 to 0.3 eV": 0.16, "0 to 1.5 eV": 0.63}, "shares_at_the_fermi_level_percent": {"V 3d": 86, "Ge 4p": 7, "Cu 3d": 2, "Ge 4s": 1, "the rest": 4}, "states_at_the_fermi_level_per_eV_per_atom_of_its_element": {"V 3d": 1.05, "Cu 3d": 0.029, "Ge 4s": 0.004, "Ge 4p": 0.04}}, "structure": {"origin_choice": 2, "cell": {"a": 3.591, "c": 8.632}, "sites": [["V", "2c", 0.25, 0.25, 0.2766], ["Cu", "2a", 0.75, 0.25, 0], ["Ge", "2b", 0.75, 0.25, 0.5], ["Ge", "2c", 0.25, 0.25, 0.8066]], "relaxed_in": "r²SCAN", "starting_structure": "a calculated one from the Open Quantum Materials Database"}, "ground_state": {"method": "r²SCAN", "program": "our DFT code", "energy_above_hull_meV_per_atom": 66, "magnetic_order": "none"}, "notes_on_the_results": {"notes": ["Within 1.5 eV of the Fermi level the density of states, per eV and atom and averaged over about 0.1 eV, is highest (1.39) at +1.10 eV. It stays above half of that from +0.78 to +1.33 eV. Within 1.5 eV of the Fermi level it is lowest (0.14) at +0.15 eV."]}, "run_times": {"this_property": ["Our DFT code, r²SCAN single point with density of states (8 atoms, 400 k-points, 2,592-point k-mesh for the density of states): 41 s on 4 vCPUs (AMD EPYC)."]}}